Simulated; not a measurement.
{"formula": "MgCoP2O7", "space_group": "P2_1/c", "property": "electric field gradients and quadrupole couplings", "method": {"name": "r²SCAN+U (U = 2.3 eV on Co)", "program": "dft", "known_error": "In our tests on 74 crystals, none a known magnet or with a U, 83 quadrupole couplings lay typically 10% from the measured ones, but small ones can be far off, and in four salts with nearly degenerate d orbitals Fe's Mössbauer splittings were mostly 1.6 to 3 times too large."}, "notes": ["The gradients are for atoms at rest. Vzz is the tensor's principal value of largest size. A coupling is the size of eQVzz/h, for the isotope's tabulated quadrupole moment Q (Stone, IAEA, INDC(NDS)-0833, 2021). A site's number counts its element's sites in the structure's order.", "The gradients are those of the magnetic state, whose order, uneven filling of the orbitals or slight distortion can give a site a gradient or an asymmetry that the structure's symmetry forbids. Where it makes a site's atoms differ, the largest is given. An NQR line leaves out the hyperfine field of that order, which would split it.", "The remaining notes are on the crystal's structure and ground state.", "In our tests on oxides, the gap in r²SCAN with a U missed measured ones by 0.5 eV on average, and was about as often too wide as too narrow.", "r²SCAN+U can choose the wrong magnetic order, or give one to a crystal that really has none."], "caution": "The crystal's structure or ground state is in some doubt; see the notes after the results.", "structure": {"cell": {"a": 6.983, "b": 8.364, "c": 9.037, "beta": 113.47}, "sites": [["Mg", "4e", 0.194, 0.0586, 0.3186], ["Co", "4e", 0.2683, 0.0746, 0.8924], ["P", "4e", 0.0303, 0.7235, 0.9664], ["P", "4e", 0.4379, 0.7311, 0.2566], ["O", "4e", 0.0185, 0.0899, 0.6578], ["O", "4e", 0.0497, 0.6137, 0.3976], ["O", "4e", 0.123, 0.2297, 0.4515], ["O", "4e", 0.2499, 0.6678, 0.0969], ["O", "4e", 0.3795, 0.2372, 0.2959], ["O", "4e", 0.3799, 0.6113, 0.8053], ["O", "4e", 0.4728, 0.5987, 0.3813]], "relaxed_in": "r²SCAN+U (U = 2.3 eV on Co)", "starting_structure": "a calculated one from the Materials Project"}, "values": {"sites": {"Mg": {"Vzz_1e21_V_per_m2": 2.37, "asymmetry": 0.09, "isotope": "25Mg", "quadrupole_coupling_size_MHz": 11.4, "highest_NQR_line_MHz": 3.42}, "Co": {"Vzz_1e21_V_per_m2": 8.7, "asymmetry": 0.57, "Vzz_axis": "at 71° to its shortest bond (to O)", "isotope": "59Co", "quadrupole_coupling_size_MHz": 88.4, "highest_NQR_line_MHz": 18.3}, "P1": {"Vzz_1e21_V_per_m2": 5.1, "asymmetry": 0.09}, "P2": {"Vzz_1e21_V_per_m2": 6.13, "asymmetry": 0.33}, "O1": {"Vzz_1e21_V_per_m2": 9.61, "asymmetry": 0.37, "isotope": "17O", "quadrupole_coupling_size_MHz": 5.95, "highest_NQR_line_MHz": 1.74}, "O2": {"Vzz_1e21_V_per_m2": 9.44, "asymmetry": 0.55, "isotope": "17O", "quadrupole_coupling_size_MHz": 5.85, "highest_NQR_line_MHz": 1.66}, "O3": {"Vzz_1e21_V_per_m2": 9.39, "asymmetry": 0.4, "isotope": "17O", "quadrupole_coupling_size_MHz": 5.81, "highest_NQR_line_MHz": 1.69}, "O4": {"Vzz_1e21_V_per_m2": 13.9, "asymmetry": 0.34, "isotope": "17O", "quadrupole_coupling_size_MHz": 8.61, "highest_NQR_line_MHz": 2.53}, "O5": {"Vzz_1e21_V_per_m2": 9.37, "asymmetry": 0.42, "isotope": "17O", "quadrupole_coupling_size_MHz": 5.8, "highest_NQR_line_MHz": 1.69}, "O6": {"Vzz_1e21_V_per_m2": 9.19, "asymmetry": 0.28, "isotope": "17O", "quadrupole_coupling_size_MHz": 5.69, "highest_NQR_line_MHz": 1.68}, "O7": {"Vzz_1e21_V_per_m2": 9.3, "asymmetry": 0.79, "isotope": "17O", "quadrupole_coupling_size_MHz": 5.76, "highest_NQR_line_MHz": 1.58}}}, "ground_state": {"method": "r²SCAN+U", "program": "dft", "energy_above_hull_meV_per_atom": 2, "magnetic_order": "antiferromagnetic"}, "notes_on_the_results": {"notes": ["By Löwdin's projections, Co's d orbitals hold 7.19 electrons, and dxy + dx²−y² − (dxz + dyz)/2 − dz² is +0.25, with z along the axis of Vzz. These counts move charge from anions to cations, so they compare only between sites with like neighbours, and to about 0.03 electron. A positive imbalance makes Vzz more positive, but uneven p orbitals, which aren't counted, often outweigh it.", "The remaining notes are on the crystal's structure and ground state.", "The electrons with a U may settle in several states, and this is the lowest that a search found in this cell."]}, "run_times": {"this_property": ["r²SCAN+U single point with electric field gradients (44 atoms, 72 k-points, spin-polarised): 91 s on 16 vCPUs (AMD EPYC).", "r²SCAN+U single point (44 atoms, 72 k-points, spin-polarised): 91 s on 16 vCPUs (AMD EPYC).", "Together these used 49 vCPU-minutes."]}}